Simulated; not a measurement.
{"formula": "C10H18N4O3", "space_group": "Cmcm", "property": "band gap", "method": {"name": "HSE06, without phonons or spin–orbit coupling, but for the values that name the coupling", "program": "dft", "known_error": ""}, "notes": ["HSE06's band edges were sought on its k-mesh, at points where the ground state's bands lie at or near their edges, and where its own levels pointed to a narrower gap. So a place that symmetry doesn't fix is usually taken from those bands, and is only rough.", "Coordinates of k are in the reciprocal axes of the conventional cell."], "structure": {"cell": {"a": 9.68, "b": 6.409, "c": 18.107}, "sites": [["C", "8f", 0, 0.0213, 0.0383], ["C", "16h", 0.1312, 0.0411, 0.0743], ["C", "16h", 0.1528, 0.0835, 0.1544], ["H", "8f", 0, 0.3875, 0.7055], ["H", "16h", 0.0831, 0.4651, 0.5789], ["H", "16h", 0.1049, 0.2308, 0.1703], ["H", "16h", 0.1085, 0.0404, 0.6883], ["H", "16h", 0.263, 0.0933, 0.1655], ["O", "4c", 0, 0.6984, 0.25], ["O", "8f", 0, 0.4613, 0.6102], ["N", "16h", 0.2465, 0.0202, 0.0363]], "relaxed_in": "r²SCAN+rVV10", "starting_structure": "a measured one from the Crystallography Open Database"}, "values": {"band_gap_eV": 3.86, "gap_type": "indirect, but nearly direct", "valence_top_at": "near k = (0, 0.63, 0)", "conduction_bottom_at": "zone-boundary point k = (1, 0, 0)", "least_direct_gap_eV": 3.88, "least_direct_gap_at": "near k = (1, 0.22, 0)", "band_gap_with_spin_orbit_eV": 3.86}, "ground_state": {"method": "r²SCAN+rVV10", "program": "dft", "energy_above_hull_meV_per_atom": 180, "band_gap_eV": 2.71, "magnetic_order": "none"}, "notes_on_the_results": {"notes": ["Spin–orbit coupling doesn't change the gap in r²SCAN on this structure, and so is taken not to change HSE06's.", "The remaining notes are on the crystal's structure and ground state.", "Its volume ends 7% smaller than in the measured structure from which it began. The calculation leaves out thermal and zero-point expansion."]}, "run_times": {"this_property": ["HSE06 single point with band energies (70 atoms, 16 k-points, bands at 5 k-points): 37 s on 16 vCPUs (Intel Xeon).", "r²SCAN single point (70 atoms, 16 k-points): 17 s on 4 vCPUs (Intel Xeon).", "r²SCAN single point (70 atoms, 64 k-points): 10 s on 16 vCPUs (AMD EPYC).", "r²SCAN single point with band energies, 3 runs (70 atoms, 16 k-points): from 8 s (bands at 16 k-points) to 17 s (bands at 67 k-points) on 16 vCPUs (AMD EPYC), summing to 35 s.", "r²SCAN+SOC single point with band energies (70 atoms, 16 k-points, with a search for the band edges over many further k-points): 30 s on 16 vCPUs (AMD EPYC).", "Together these used 31 vCPU-minutes.", "Of these, the runs added for a study of the band edges with spin–orbit coupling (methods run: r²SCAN, r²SCAN+SOC) used 21 vCPU-minutes.", "A calculation may also rest on runs that weren't added for it."]}}